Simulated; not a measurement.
{"formula": "BiAsO4", "space_group": "P2_1/c", "property": "point defect", "of": {"defect": "Cl on O's site", "site": ["O", "4e", 0.1629, 0.5035, 0.2372]}, "method": {"name": "DD-RSH-CAM supercell at one k-point, with the atoms held where r²SCAN left them after a search in PBEsol, and corrected for its size", "program": "VASP 6.6.1, with our DFT code for the band gap and the permittivities, and pydefect 0.10.1 for the correction", "known_error": "Seventeen donors' levels were 0.19 eV from measured ones on average, but the six deeper than 0.1 eV were 0.4 off and the worst 1.7."}, "notes": ["Only the nearest neighbours are listed, so longer bonds may be left out.", "In our tests on nine oxides of Zn, Cd or main-group metals, DD-RSH-CAM's gap was always wider than the measured one, by 0.7 eV on average. So this gap may be too wide, and levels may lie nearer one edge or both than is given.", "The remaining notes are on the crystal's structure and ground state.", "With spin–orbit coupling a gap in r²SCAN is usually too narrow, so it needn't be nearer the real one than the gap without."], "caution": "Some of these results are doubtful; see the notes after them.", "structure": {"cell": {"a": 6.744, "b": 7.206, "c": 8.301, "beta": 126.66}, "sites": [["Bi", "4e", 0.1971, 0.1323, 0.2824], ["As", "4e", 0.3137, 0.6636, 0.202], ["O", "4e", 0.1347, 0.6433, 0.6124], ["O", "4e", 0.1629, 0.5035, 0.2372], ["O", "4e", 0.3599, 0.6018, 0.0267], ["O", "4e", 0.3878, 0.2076, 0.1084]], "relaxed_in": "r²SCAN", "starting_structure": "a measured one from the Crystallography Open Database"}, "values": {"host_band_gap_eV": 5.82, "stable_charges": [1, -1], "transition_levels": [{"charges": "+1/-1", "above_valence_band_eV": 4.08, "below_conduction_band_eV": 1.74}]}, "ground_state": {"method": "r²SCAN", "program": "our DFT code", "energy_above_hull_meV_per_atom": 0, "magnetic_order": "none"}, "notes_on_the_results": {"notes": ["Charges from +1 to −1 were calculated, in a supercell of 72 atoms whose images lie 9.9 Å apart. There, at one mean-value k-point, away from Γ, VASP relaxed 13 defect structures with PBEsol, and then, with r²SCAN, the best at each charge that the defect held. A relaxation stops, often at its first step in the second functional, once it is predicted to gain under 4 meV more in the first or 8 meV in the second, and that gain is counted. One that runs out of steps may have up to 50 meV left. The size correction (after Kumagai and Oba) uses a static permittivity of 23 to 73 by axis. Of three sites it is on the one that is lowest at a charge of +1, by 0.34 and 0.42 eV in PBEsol. Its other charges were started only there, and on another site its levels may differ. Of the four sites that O has, only three were calculated.", "VASP then ran DD-RSH-CAM on three of the defect's structures and on the perfect cell, with the atoms held. Those are the states that were stable in r²SCAN or might become so, and the hybrid hasn't tested any other charge. The valence-band top is the perfect cell's highest level, moved by r²SCAN's step from its k-point to the true top, and the gap of 5.8 eV is DD-RSH-CAM's by our DFT code. These values leave out spin–orbit coupling, which narrows the ground state's gap by 0.48 eV. DD-RSH-CAM's share of exact exchange falls from 100% at short range to 22% at long range, which is the inverse of the crystal's electronic permittivity, and is half way between at 0.4 Å.", "As the Fermi level rises through the gap, the defect's charge goes from +1 to −1. (+1/−1) lies 4.08 eV above the valence-band top and 1.74 eV below the conduction-band bottom. It takes more than one electron at once (negative U), and there the charge 0 lies 0.68 eV higher.", "Counting from the valence-band top, the study from r²SCAN's energies, in HSE06's gap of 4.8 eV, has (+1/−1) at 3.16 eV. That puts (+1/−1) 1.66 eV below HSE06's conduction-band bottom.", "At a charge of +1, it has 1 As at 2.13 Å, where O had 1 As at 1.67 Å, and lies 0.6 Å off the site. At a charge of −1, it has 2 Bi at 2.69 Å, 7 O at 2.82 to 3.21 Å and 1 As at 3.20 Å, where O had 1 As at 1.67 Å, 2 Bi at 2.51 to 2.69 Å and 7 O at 2.71 to 3.15 Å, and one As atom has moved 1.5 Å away from the defect's site.", "At a charge of −1, DD-RSH-CAM leaves a force of 1.2 eV/Å, net of any in the perfect cell, on an atom, so that state might gain up to some tenths of an eV by relaxing.", "Another form of this crystal is 1 meV per atom lower, so this one may be unstable to a distortion that this supercell can't hold.", "The remaining notes are on the crystal's structure and ground state.", "Without spin–orbit coupling, a wide gap in r²SCAN of an oxide of Bi is typically within about 10% of the measured edge of absorption."]}, "run_times": {"this_property": ["Our DFT code, r²SCAN DFPT permittivity and Born charges with their ground state (24 atoms, 36 k-points, further k-points of its own for the field's response): 29 s on 16 vCPUs (AMD EPYC).", "Our DFT code, RPA@r²SCAN dielectric matrix at one q-point with its ground state (24 atoms, 2 k-points, 1,350 empty bands, 150 eV screening cutoff): 41 s on 16 vCPUs (AMD EPYC).", "Our DFT code, DD-RSH-CAM single point (24 atoms, 20 k-points): 73 s on 16 vCPUs (AMD EPYC).", "Our DFT code, DD-RSH-CAM's screened stand-in single point with band energies (24 atoms, 20 k-points, bands at 5 k-points): 2.1 min on 16 vCPUs (AMD EPYC).", "Our DFT code, r²SCAN single point (24 atoms, 36 k-points): 14 s on 4 vCPUs (AMD EPYC).", "Our DFT code, HSE06 single point with band energies (24 atoms, 20 k-points, bands at 5 k-points): 2.2 min on 16 vCPUs (AMD EPYC).", "Our DFT code, r²SCAN single point with band energies (24 atoms, 60 k-points, bands at 4 k-points): 23 s on 4 vCPUs (AMD EPYC).", "Our DFT code, r²SCAN DFPT Γ-point phonons, permittivity and Born charges with their ground state (24 atoms, 36 k-points, further k-points of its own for the field's response): 76 s on 16 vCPUs (AMD EPYC).", "pydefect, finite-size charge corrections, 14 runs: 2 to 3 s each on 4 vCPUs, summing to 33 s.", "Its runs, timed or not, include those on the perfect crystal, and the semilocal search for the defect's structures."]}}